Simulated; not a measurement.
{"formula": "C30H22Cl4CuN8O4", "space_group": "P-1", "property": "electric field gradients and quadrupole couplings", "method": {"name": "r²SCAN+rVV10", "program": "dft", "known_error": "In our tests on 74 crystals, none a known magnet or with a U, 83 quadrupole couplings lay typically 10% from the measured ones, but small ones can be far off, and in four salts with nearly degenerate d orbitals Fe's Mössbauer splittings were mostly 1.6 to 3 times too large."}, "notes": ["The gradients are for atoms at rest. Vzz is the tensor's principal value of largest size. A coupling is the size of eQVzz/h, for the isotope's tabulated quadrupole moment Q (Stone, IAEA, INDC(NDS)-0833, 2021). A site's number counts its element's sites in the structure's order.", "The gradients are those of the magnetic state, whose order, uneven filling of the orbitals or slight distortion can give a site a gradient or an asymmetry that the structure's symmetry forbids. Where it makes a site's atoms differ, the largest is given. An NQR line leaves out the hyperfine field of that order, which would split it.", "Our tests had no ²H, and no ¹⁴N in a molecule. Where water or a CH₃, NH₃ or NH₄ group turns, a measured coupling is an average, and can be far smaller.", "The remaining notes are on the crystal's structure and ground state.", "Without a U, the gap in r²SCAN+rVV10 of a compound with moments on an open d shell can be several times too narrow.", "r²SCAN+rVV10 can choose the wrong magnetic order, or give one to a crystal that really has none."], "caution": "Some of these results are doubtful; see the notes after them.", "values": {"sites": {"Cu": {"Vzz_1e21_V_per_m2": -10.6, "asymmetry": 0.64, "Vzz_axis": "at 88° to its shortest bond (to O)", "isotope": "63Cu", "quadrupole_coupling_size_MHz": 56.5, "highest_NQR_line_MHz": 30.1}, "C1": {"Vzz_1e21_V_per_m2": 2.92, "asymmetry": 0.23}, "C2": {"Vzz_1e21_V_per_m2": 2.53, "asymmetry": 0.35}, "C3": {"Vzz_1e21_V_per_m2": -2.54, "asymmetry": 0.36}, "C4": {"Vzz_1e21_V_per_m2": 0.97, "asymmetry": 0.35}, "C5": {"Vzz_1e21_V_per_m2": 2.7, "asymmetry": 0.83}, "C6": {"Vzz_1e21_V_per_m2": 1.33, "asymmetry": 0.26}, "C7": {"Vzz_1e21_V_per_m2": -2.85, "asymmetry": 0.84}, "C8": {"Vzz_1e21_V_per_m2": 4.0, "asymmetry": 0.31}, "C9": {"Vzz_1e21_V_per_m2": 2.22, "asymmetry": 0.26}, "C10": {"Vzz_1e21_V_per_m2": 4.28, "asymmetry": 0.05}, "C11": {"Vzz_1e21_V_per_m2": 1.32, "asymmetry": 0.37}, "C12": {"Vzz_1e21_V_per_m2": -2.87, "asymmetry": 0.9}, "C13": {"Vzz_1e21_V_per_m2": 2.69, "asymmetry": 0.97}, "C14": {"Vzz_1e21_V_per_m2": 1.56, "asymmetry": 0.13}, "C15": {"Vzz_1e21_V_per_m2": -3.72, "asymmetry": 0.08}, "O1": {"Vzz_1e21_V_per_m2": -12.3, "asymmetry": 0.78, "isotope": "17O", "quadrupole_coupling_size_MHz": 7.61, "highest_NQR_line_MHz": 2.09}, "O2": {"Vzz_1e21_V_per_m2": -15.2, "asymmetry": 0.18, "isotope": "17O", "quadrupole_coupling_size_MHz": 9.39, "highest_NQR_line_MHz": 2.8}, "N1": {"Vzz_1e21_V_per_m2": 4.75, "asymmetry": 0.92, "isotope": "14N", "quadrupole_coupling_size_MHz": 2.35, "highest_NQR_line_MHz": 2.3}, "N2": {"Vzz_1e21_V_per_m2": -11.6, "asymmetry": 0.24, "isotope": "14N", "quadrupole_coupling_size_MHz": 5.72, "highest_NQR_line_MHz": 4.64}, "N3": {"Vzz_1e21_V_per_m2": -6.17, "asymmetry": 0.12, "isotope": "14N", "quadrupole_coupling_size_MHz": 3.05, "highest_NQR_line_MHz": 2.38}, "N4": {"Vzz_1e21_V_per_m2": -6.88, "asymmetry": 0.37, "isotope": "14N", "quadrupole_coupling_size_MHz": 3.4, "highest_NQR_line_MHz": 2.87}, "H1": {"Vzz_1e21_V_per_m2": 2.8, "asymmetry": 0.03, "isotope": "2H", "quadrupole_coupling_size_MHz": 0.193, "highest_NQR_line_MHz": 0.147}, "H2": {"Vzz_1e21_V_per_m2": 2.87, "asymmetry": 0.06, "isotope": "2H", "quadrupole_coupling_size_MHz": 0.198, "highest_NQR_line_MHz": 0.151}, "H3": {"Vzz_1e21_V_per_m2": 2.81, "asymmetry": 0.04, "isotope": "2H", "quadrupole_coupling_size_MHz": 0.194, "highest_NQR_line_MHz": 0.148}, "H4": {"Vzz_1e21_V_per_m2": 2.73, "asymmetry": 0.07, "isotope": "2H", "quadrupole_coupling_size_MHz": 0.188, "highest_NQR_line_MHz": 0.145}, "H5": {"Vzz_1e21_V_per_m2": 2.74, "asymmetry": 0.06, "isotope": "2H", "quadrupole_coupling_size_MHz": 0.189, "highest_NQR_line_MHz": 0.145}, "H6": {"Vzz_1e21_V_per_m2": 2.8, "asymmetry": 0.02, "isotope": "2H", "quadrupole_coupling_size_MHz": 0.193, "highest_NQR_line_MHz": 0.146}, "H7": {"Vzz_1e21_V_per_m2": 2.71, "asymmetry": 0.04, "isotope": "2H", "quadrupole_coupling_size_MHz": 0.187, "highest_NQR_line_MHz": 0.142}, "H8": {"Vzz_1e21_V_per_m2": 2.79, "asymmetry": 0.03, "isotope": "2H", "quadrupole_coupling_size_MHz": 0.193, "highest_NQR_line_MHz": 0.146}, "H9": {"Vzz_1e21_V_per_m2": 2.88, "asymmetry": 0.06, "isotope": "2H", "quadrupole_coupling_size_MHz": 0.199, "highest_NQR_line_MHz": 0.152}, "H10": {"Vzz_1e21_V_per_m2": 2.74, "asymmetry": 0.08, "isotope": "2H", "quadrupole_coupling_size_MHz": 0.189, "highest_NQR_line_MHz": 0.145}, "H11": {"Vzz_1e21_V_per_m2": 2.82, "asymmetry": 0.05, "isotope": "2H", "quadrupole_coupling_size_MHz": 0.195, "highest_NQR_line_MHz": 0.149}, "Cl1": {"Vzz_1e21_V_per_m2": 36.4, "asymmetry": 0.15, "isotope": "35Cl", "quadrupole_coupling_size_MHz": 71.8, "highest_NQR_line_MHz": 36.1}, "Cl2": {"Vzz_1e21_V_per_m2": 36.6, "asymmetry": 0.16, "isotope": "35Cl", "quadrupole_coupling_size_MHz": 72.4, "highest_NQR_line_MHz": 36.3}}}, "structure": {"cell": {"a": 7.495, "b": 7.932, "c": 13.002, "alpha": 75.54, "beta": 89.95, "gamma": 74.61}, "sites": [["Cu", "1a", 0, 0, 0], ["C", "2i", 0.0294, 0.9948, 0.7045], ["C", "2i", 0.0459, 0.9071, 0.3969], ["C", "2i", 0.089, 0.0314, 0.214], ["C", "2i", 0.1447, 0.379, 0.3474], ["C", "2i", 0.1631, 0.622, 0.0863], ["C", "2i", 0.1816, 0.5919, 0.9812], ["C", "2i", 0.2375, 0.8416, 0.4181], ["C", "2i", 0.2388, 0.5119, 0.28], ["C", "2i", 0.2797, 0.9587, 0.2324], ["C", "2i", 0.3052, 0.4316, 0.9662], ["C", "2i", 0.3223, 0.3972, 0.8586], ["C", "2i", 0.3547, 0.8678, 0.3353], ["C", "2i", 0.4009, 0.338, 0.16], ["C", "2i", 0.4144, 0.3115, 0.0535], ["C", "2i", 0.4407, 0.837, 0.9567], ["O", "2i", 0.0586, 0.7624, 0.1042], ["O", "2i", 0.5028, 0.2387, 0.2371], ["N", "2i", 0.0133, 0.1324, 0.1092], ["N", "2i", 0.0867, 0.71, 0.8922], ["N", "2i", 0.2623, 0.489, 0.1712], ["N", "2i", 0.3182, 0.9577, 0.9638], ["H", "2i", 0.01, 0.391, 0.3101], ["H", "2i", 0.0434, 0.117, 0.5387], ["H", "2i", 0.1234, 0.4095, 0.4247], ["H", "2i", 0.1782, 0.9399, 0.7212], ["H", "2i", 0.1569, 0.6504, 0.2713], ["H", "2i", 0.2305, 0.2399, 0.3606], ["H", "2i", 0.2165, 0.3321, 0.8441], ["H", "2i", 0.302, 0.5223, 0.7962], ["H", "2i", 0.37, 0.9778, 0.1681], ["H", "2i", 0.3764, 0.494, 0.3156], ["H", "2i", 0.4562, 0.304, 0.8538], ["Cl", "2i", 0.3271, 0.7334, 0.5466], ["Cl", "2i", 0.4078, 0.2116, 0.6409]], "relaxed_in": "r²SCAN+rVV10", "starting_structure": "a measured one from the Crystallography Open Database"}, "ground_state": {"method": "r²SCAN+rVV10", "program": "dft", "energy_above_hull_meV_per_atom": 329, "magnetic_order": "ferromagnetic", "kind_of_order_is_decided_in_this_method": false}, "notes_on_the_results": {"notes": ["By Löwdin's projections, Cu's d orbitals hold 9.33 electrons, and dxy + dx²−y² − (dxz + dyz)/2 − dz² is −0.49, with z along the axis of Vzz. These counts move charge from anions to cations, so they compare only between sites with like neighbours, and to about 0.03 electron. A positive imbalance makes Vzz more positive, but uneven p orbitals, which aren't counted, often outweigh it.", "Where the asymmetry is near 1, Vzz's sign and axis say little.", "The remaining notes are on the crystal's structure and ground state.", "Its volume ends 7% smaller than in the measured structure from which it began. The calculation leaves out thermal and zero-point expansion.", "The magnetic order is undecided, since the lowest states are too close to rank with confidence. The spins lie 7.5 Å or more apart and hardly couple, so they would be paramagnetic at all but the lowest temperatures."]}, "run_times": {"this_property": ["r²SCAN+rVV10 single point with electric field gradients (69 atoms, 72 k-points, spin-polarised): 1.9 min on 16 vCPUs (AMD EPYC).", "r²SCAN+rVV10 single point (69 atoms, 72 k-points, spin-polarised): 2.5 min on 16 vCPUs (AMD EPYC).", "Together these used 71 vCPU-minutes."]}}